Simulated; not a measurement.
{"series": "Al(iPr-amd)(C2H5)* (iPr-amd is N,N'-diisopropylacetamidinate, C8H17N2), on the clean faces of conductors", "what_changes": "the face", "about": "These values are gathered from the members' own records, and the series may have further members that aren't given here. A pair of members is compared in the methods that have both. The methods disagree on it if two put it in opposite orders, each by more than any stated margin, and it's otherwise too close to tell if one is within that margin. Signs are counted likewise. A percentage is null where the mean size is within the margin. Agreement between methods doesn't show that they're right.", "quantities": [{"quantity": "the energy of Al(solid) + 10 CH4(g) + 2 NH3(g) → Al(iPr-amd)(C2H5)* + 12 H2(g), in eV", "methods_and_checks": ["Plane-wave PAW DFT. rev-vdW-DF2 made the structures and vibrations, from starts that learned potentials proposed, and r²SCAN+rVV10, optB88-vdW and RPBE are single points on those structures. optB88-vdW is close kin to rev-vdW-DF2, so their agreement shows little, and RPBE has no dispersion, so it binds large fragments too weakly. A star marks what is adsorbed. Each fragment is alone in its cell on a clean face, where a film that grows is crowded and rough. Energies are electronic, with no zero-point energy unless they say so. Against 9 binding energies of H, O and small molecules on Ru, Rh and Ir, derived from measurements, the mean absolute error was 0.33 eV (29% of the mean size) in rev-vdW-DF2, 0.49 (43%) in r²SCAN+rVV10, 0.33 (29%) in optB88-vdW and 0.29 (25%) in RPBE. In rev-vdW-DF2, all of them were too strong. RPBE's error is mostly that of NH₃ and two alkanes, which it binds too weakly or not at all. In rev-vdW-DF2, 7 differences between them of over 0.2 eV (0.61 on average) were 25% off, and 100% had the right sign. So rev-vdW-DF2 missed our pass mark (0.2 eV and 25%, with differences under 50% off and 85% right in sign). Trends between faces are barely tested. No measured case had a halogen, a precursor or a large ligand, or was on Mo or a compound. In all 26 whole reactions that were checked against tabulated enthalpies (of metal halides, carbonyls and RuO₄), all four methods put the way from the gaseous precursor to the film too far uphill, by a mean 1.6 to 1.9 eV a molecule (47% to 57% of the mean size). Their spread doesn't show this error, and how it's shared among the steps is unknown."], "members": [{"member": "CoAl(110)", "rev-vdW-DF2": 5.02, "r²SCAN+rVV10": 5.91, "optB88-vdW": 4.64, "RPBE": 8.92}, {"member": "NiAl(100)", "rev-vdW-DF2": 4.6, "r²SCAN+rVV10": 5.46, "optB88-vdW": 4.15, "RPBE": 8.83}, {"member": "NiAl(110)", "rev-vdW-DF2": 5.4, "r²SCAN+rVV10": 6.28, "optB88-vdW": 5.0, "RPBE": 9.18}, {"member": "Ni₂Al₃(10-11)", "rev-vdW-DF2": 4.98, "r²SCAN+rVV10": 5.93, "optB88-vdW": 4.55, "RPBE": 9.05}, {"member": "η₂-CuAl(001)", "rev-vdW-DF2": 5.12, "r²SCAN+rVV10": 6.05, "optB88-vdW": 4.63, "RPBE": 9.3}, {"member": "θ-CuAl₂(001)", "rev-vdW-DF2": 5.76, "r²SCAN+rVV10": 6.87, "optB88-vdW": 5.29, "RPBE": 9.7}, {"member": "θ-CuAl₂(101)", "rev-vdW-DF2": 5.64, "r²SCAN+rVV10": 6.4, "optB88-vdW": 5.26, "RPBE": 9.34}], "agreement": {"margin": 0.05, "all methods but RPBE": {"on_each_member's_sign": {"agree": 7, "disagree": 0}, "on_each_pair's_order": {"agree": 18, "disagree": 0, "too_close_to_tell": 3}}, "all methods": {"on_each_member's_sign": {"agree": 7, "disagree": 0}, "on_each_pair's_order": {"agree": 16, "disagree": 2, "too_close_to_tell": 3}}, "r²SCAN+rVV10 against rev-vdW-DF2": {"on_each_member's_sign": {"agree": 7, "disagree": 0}, "on_each_pair's_order": {"agree": 20, "disagree": 0, "too_close_to_tell": 1}, "mean_difference": 0.911, "mean_absolute_difference_as_percent_of_the_mean_size": 17.5, "mean_absolute_difference_in_changes_between_members_as_percent_of_their_mean_size": 24.7}, "optB88-vdW against rev-vdW-DF2": {"on_each_member's_sign": {"agree": 7, "disagree": 0}, "on_each_pair's_order": {"agree": 18, "disagree": 0, "too_close_to_tell": 3}, "mean_difference": -0.429, "mean_absolute_difference_as_percent_of_the_mean_size": 8.2, "mean_absolute_difference_in_changes_between_members_as_percent_of_their_mean_size": 10.8}, "RPBE against rev-vdW-DF2": {"on_each_member's_sign": {"agree": 7, "disagree": 0}, "on_each_pair's_order": {"agree": 18, "disagree": 1, "too_close_to_tell": 2}, "mean_difference": 3.97, "mean_absolute_difference_as_percent_of_the_mean_size": 76.1, "mean_absolute_difference_in_changes_between_members_as_percent_of_their_mean_size": 49.4}}}]}